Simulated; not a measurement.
{"formula": "K", "space_group": "Im-3m", "property": "the elastic constants, and the bulk, shear and Young's moduli", "method": {"name": "small strains, starting from the crystal as relaxed in RPBE", "program": "our DFT code", "run_in": "RPBE", "as_run": ["Our DFT code strained the relaxed crystal, in RPBE."], "in_general": "The cell is strained slightly along each independent direction, its atoms are relaxed, and the elastic constants are read from the stresses, in the ground state's own method and magnetic order. The moduli are Hill's means for a dense polycrystal at 0 K. They say how a perfect crystal gives at first, and nothing of when it yields or breaks. Our DFT code, VASP or ABINIT gives the forces and stresses, and our own scripts fit the constants to them. Outside our DFT code they also relax the atoms, and they correct VASP's stress for its cutoff."}, "notes": ["Our DFT code strained the relaxed crystal, in RPBE."], "caution": "Some of these results are doubtful; see the notes after them.", "structure": {"cell": {"a": 5.437}, "sites": [["K", "2a", 0, 0, 0]], "relaxed_in": "RPBE", "starting_structure": "a measured one from the Crystallography Open Database"}, "values": {"bulk_modulus_in_GPa": 3, "shear_modulus_in_GPa": 1, "Young's_modulus_in_GPa": 3}, "notes_on_the_results": {"notes": ["Elastic constants in GPa (atoms relaxed under strains of about 2%): C₁₁ = 3.6, C₁₂ = 2.9, C₄₄ = 2.4.", "A polycrystal, by Hill's mean: bulk modulus 3.1 GPa, shear modulus 1.1 GPa, Young's modulus 3.0 GPa, Poisson's ratio 0.34. The crystal is so anisotropic that the mean is only a rough guide, since Reuss's and Voigt's bounds put the shear modulus between 0.7 and 1.6 GPa."]}, "run_times": {"this_calculation": ["Our DFT code, RPBE relaxation in a fixed cell for the elastic constants, 2 runs (1 atom, 17×17×17 k-mesh, 1 step): 5 s each on 4 vCPUs (AMD EPYC)."]}}